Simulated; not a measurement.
{"formula": "Cu3NbSe4", "space_group": "P-43m", "property": "relaxed structure and ground state", "method": {"name": "revPBE+D3", "program": "dft", "in_general": "The crystal is relaxed with density functional theory in a plane-wave PAW code, using revPBE+D3, with spin. That is revPBE, a GGA functional, with the D3(BJ) correction for dispersion forces. DFT starts from a learned potential's guess (PET-MAD or PET-OMat) where that lies near the starting structure, and from the starting structure too where the guess goes far. A few collinear magnetic orders are tried wherever a moment survives, and the relaxation keeps the starting symmetry unless such an order lowers it. All this is at 0 K, for perfectly ordered crystals, without zero-point energy, spin–orbit coupling or a Hubbard U."}, "structure": {"cell": {"a": 5.506}, "sites": [["Cu", "3c", 0, 0.5, 0.5], ["Nb", "1b", 0.5, 0.5, 0.5], ["Se", "4e", 0.2408, 0.2408, 0.2408]], "relaxed_in": "revPBE+D3", "starting_structure": "a calculated one from the Materials Project", "before_relaxation": {"space_group": "P-43m", "cell": {"a": 5.665}, "sites": [["Cu", "3c", 0, 0.5, 0.5], ["Nb", "1b", 0.5, 0.5, 0.5], ["Se", "4e", 0.2499, 0.2499, 0.2499]]}}, "values": {"volume_Å3_per_atom": 20.87, "density_g_per_cm3": 5.96, "formation_energy_eV_per_atom": -0.334, "band_gap_eV": 1.3, "least_direct_gap_eV": 1.7, "magnetic_order": "none"}, "notes_on_the_results": {"notes": ["Relaxed Cu₃NbSe₄: space group P-43m, 8 atoms in the primitive cell, 20.87 Å³ per atom, 5.96 g/cm³", "Neighbours: Cu has 4 Se at 2.41 Å and 2 Nb at 2.75 Å [CuSe₄ tetrahedron]. Nb has 4 Se at 2.47 Å and 6 Cu at 2.75 Å [NbSe₄ tetrahedron]. Se has 3 Cu at 2.41 Å and 1 Nb at 2.47 Å. The shortest Cu–Cu distance is 3.89 Å.", "Formation energy: −0.334 eV per atom, from fcc Cu (space group Fm-3m), bcc Nb (space group Im-3m) and trigonal Se (space group P3_121).", "Magnetism: no moments survive from a start with parallel spins.", "Band gap (revPBE+D3): 1.30 eV, indirect, from R to X. The least direct gap is 1.70 eV, at X."]}, "run_times": {"this_calculation": ["revPBE+D3 single point, 2 runs (8 atoms): 6 s (54 k-points, spin-polarised) and 9 s (256 k-points) on 4 vCPUs (AMD EPYC).", "revPBE+D3 relaxation (8 atoms, 54 k-points, 5 steps): 11 s on 4 vCPUs (AMD EPYC).", "revPBE+D3 single point with band energies, 2 runs (8 atoms, 54 k-points): 8 s (bands at 36 k-points) and 9 s (bands at 21 k-points) on 4 vCPUs (AMD EPYC).", "s-dftd3, D3 dispersion energies at several volumes (8 atoms): 1 s on 4 vCPUs (AMD EPYC).", "Together these used 2.9 vCPU-minutes."]}}